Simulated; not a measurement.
{"formula": "C3H3Cu3I3N3", "space_group": "Pnma", "property": "Bader charges", "method": {"name": "r²SCAN+rVV10, with Bader's analysis of the density", "program": "our DFT code", "known_error": "In our tests on over 100 crystals, our DFT code's and VASP's mean charges of an element differed by 0.01 e in the median, and by about 0.3 e at most, in perchlorates, where our DFT code's match a calculation with all the electrons."}, "notes": ["A Bader charge is not an oxidation state: in a salt it's usually smaller, and in an alloy it also counts how the atoms share the space.", "Our own script averages the atoms' charges, and gives any maximum of the density on a bond between two like atoms of a non-metal or metalloid to those atoms.", "The values leave out spin–orbit coupling.", "The remaining notes are on the crystal's structure and ground state.", "r²SCAN binds monovalent Cu in halides too weakly against divalent Cu and the metal, by 0.3 to 0.5 eV for each Cu atom in our tests against measurement. So it makes the real CuCl, CuBr and CuI unstable, and halides with less Cu too stable.", "r²SCAN+rVV10 puts Cu's and Ag's filled d levels too high, so such a compound's gap is typically 0.6 to 1.1 eV too narrow, and can close."], "structure": {"cell": {"a": 6.832, "b": 9.736, "c": 15.556}, "sites": [["Cu", "4c", 0.0295, 0.25, 0.0913], ["Cu", "8d", 0.0251, 0.0453, 0.3289], ["C", "4c", 0.4317, 0.25, 0.8506], ["C", "8d", 0.2443, 0.1337, 0.9459], ["N", "4c", 0.1784, 0.25, 0.9811], ["N", "8d", 0.1288, 0.629, 0.3808], ["H", "4c", 0.0368, 0.25, 0.7017], ["H", "8d", 0.1952, 0.037, 0.9729], ["I", "4c", 0.1542, 0.25, 0.4173], ["I", "8d", 0.1462, 0.0278, 0.1705]], "relaxed_in": "r²SCAN+rVV10", "starting_structure": "a measured one from the Crystallography Open Database"}, "values": {"mean_charges_e": {"Cu": 0.48, "C": 1.16, "N": -1.33, "H": 0.13, "I": -0.44}, "mean_basin_volumes_Å3": {"Cu": 15.6, "C": 7.8, "N": 13.6, "H": 6.1, "I": 42.6}}, "ground_state": {"method": "r²SCAN+rVV10", "program": "our DFT code", "energy_above_hull_meV_per_atom": 157, "magnetic_order": "none"}, "run_times": {"this_property": ["Our DFT code, r²SCAN+rVV10 single point with Bader charges (60 atoms, 40 k-points): 93 s on 16 vCPUs (Intel Xeon)."]}}